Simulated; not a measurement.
{"series": "ZrCl* → Zr* + Cl*, on the clean faces of conductors", "what_changes": "the face", "about": "These values are gathered from the members' own records, and the series may have further members that aren't given here. A pair of members is compared in the methods that have both. The methods disagree on it if two put it in opposite orders, each by more than any stated margin, and it's otherwise too close to tell if one is within that margin. Signs are counted likewise. A percentage is null where the mean size is within the margin. Agreement between methods doesn't show that they're right.", "quantities": [{"quantity": "the reaction's energy, in eV", "methods_and_checks": ["Plane-wave PAW DFT. rev-vdW-DF2 made the structures and vibrations, from starts that learned potentials proposed, and r²SCAN+rVV10, optB88-vdW and RPBE are single points on those structures. optB88-vdW is close kin to rev-vdW-DF2, so their agreement shows little, and RPBE has no dispersion, so it binds large fragments too weakly. A star marks what is adsorbed. Each fragment is alone in its cell on a clean face, where a film that grows is crowded and rough. Energies are electronic, with no zero-point energy unless they say so. Against 9 binding energies of H, O and small molecules on Ru, Rh and Ir, derived from measurements, the mean absolute error was 0.33 eV (29% of the mean size) in rev-vdW-DF2, 0.49 (43%) in r²SCAN+rVV10, 0.33 (29%) in optB88-vdW and 0.29 (25%) in RPBE. In rev-vdW-DF2, all of them were too strong. RPBE's error is mostly that of NH₃ and two alkanes, which it binds too weakly or not at all. In rev-vdW-DF2, 7 differences between them of over 0.2 eV (0.61 on average) were 25% off, and 100% had the right sign. So rev-vdW-DF2 missed our pass mark (0.2 eV and 25%, with differences under 50% off and 85% right in sign). Trends between faces are barely tested. No measured case had a halogen, a precursor or a large ligand, or was on Mo or a compound. In all 26 whole reactions that were checked against tabulated enthalpies (of metal halides, carbonyls and RuO₄), all four methods put the way from the gaseous precursor to the film too far uphill, by a mean 1.6 to 1.9 eV a molecule (47% to 57% of the mean size). Their spread doesn't show this error, and how it's shared among the steps is unknown."], "members": [{"member": "D0₂₃-ZrAl₃(110)", "rev-vdW-DF2": 0.76, "r²SCAN+rVV10": 0.78, "optB88-vdW": 0.79, "RPBE": 0.86}, {"member": "ZrSi₂(021)", "rev-vdW-DF2": 0.65, "r²SCAN+rVV10": 0.66, "optB88-vdW": 0.72, "RPBE": 0.89}], "agreement": {"margin": 0.05, "all methods but RPBE": {"on_each_member's_sign": {"agree": 2, "disagree": 0}, "on_each_pair's_order": {"agree": 1, "disagree": 0}}, "all methods": {"on_each_member's_sign": {"agree": 2, "disagree": 0}, "on_each_pair's_order": {"agree": 0, "disagree": 0, "too_close_to_tell": 1}}, "r²SCAN+rVV10 against rev-vdW-DF2": {"on_each_member's_sign": {"agree": 2, "disagree": 0}, "on_each_pair's_order": {"agree": 1, "disagree": 0}, "mean_difference": 0.015, "mean_absolute_difference_as_percent_of_the_mean_size": 2.1, "mean_absolute_difference_in_changes_between_members_as_percent_of_their_mean_size": 9.1}, "optB88-vdW against rev-vdW-DF2": {"on_each_member's_sign": {"agree": 2, "disagree": 0}, "on_each_pair's_order": {"agree": 1, "disagree": 0}, "mean_difference": 0.05, "mean_absolute_difference_as_percent_of_the_mean_size": 7.1, "mean_absolute_difference_in_changes_between_members_as_percent_of_their_mean_size": 36.4}, "RPBE against rev-vdW-DF2": {"on_each_member's_sign": {"agree": 2, "disagree": 0}, "on_each_pair's_order": {"agree": 0, "disagree": 0, "too_close_to_tell": 1}, "mean_difference": 0.17, "mean_absolute_difference_as_percent_of_the_mean_size": 24.1, "mean_absolute_difference_in_changes_between_members_as_percent_of_their_mean_size": 127.3}}}, {"quantity": "the barrier, as the rise from the reactants to the highest of them, the top and the products, in eV", "methods_and_checks": ["Plane-wave PAW DFT. rev-vdW-DF2 made the structures and vibrations, from starts that learned potentials proposed, and r²SCAN+rVV10, optB88-vdW and RPBE are single points on those structures. optB88-vdW is close kin to rev-vdW-DF2, so their agreement shows little, and RPBE has no dispersion, so it binds large fragments too weakly. A star marks what is adsorbed. Each fragment is alone in its cell on a clean face, where a film that grows is crowded and rough. Energies are electronic, with no zero-point energy unless they say so. Against 15 barriers of small molecules on Ru, Rh, Ir and NiAl, derived from measurements (three are those of functionals that match molecular beams, one of them RPBE), the mean absolute error was 0.41 eV (46% of the mean size) in rev-vdW-DF2, 0.50 (55%) in r²SCAN+rVV10, 0.35 (39%) in optB88-vdW and 0.16 (18%) in RPBE. On average rev-vdW-DF2 put the 7 from the gas 0.56 eV (77%) too low, the 5 splittings on the surface 0.29 eV (31%) too low and the 3 recombinations 0.28 eV (22%) too high. In rev-vdW-DF2, 29 differences between them of over 0.2 eV (0.87 on average) were 58% off, and 86% had the right sign. So rev-vdW-DF2 missed our pass mark (0.2 eV and 25%, with differences under 50% off and 85% right in sign). RPBE met it. Trends between faces are barely tested. No measured case had a halogen, a precursor or a large ligand, or was on Mo or a silicide. In all 26 whole reactions that were checked against tabulated enthalpies (of metal halides, carbonyls and RuO₄), all four methods put the way from the gaseous precursor to the film too far uphill, by a mean 1.6 to 1.9 eV a molecule (47% to 57% of the mean size). Their spread doesn't show this error, and how it's shared among the steps is unknown."], "members": [{"member": "D0₂₃-ZrAl₃(110)", "rev-vdW-DF2": 1.24, "r²SCAN+rVV10": 1.34, "optB88-vdW": 1.25, "RPBE": 1.34}, {"member": "ZrSi₂(021)", "rev-vdW-DF2": 1.32, "r²SCAN+rVV10": 1.5, "optB88-vdW": 1.37, "RPBE": 1.64}], "agreement": {"margin": 0.05, "all methods but RPBE": {"on_each_member's_sign": {"agree": 2, "disagree": 0}, "on_each_pair's_order": {"agree": 1, "disagree": 0}}, "all methods": {"on_each_member's_sign": {"agree": 2, "disagree": 0}, "on_each_pair's_order": {"agree": 1, "disagree": 0}}, "r²SCAN+rVV10 against rev-vdW-DF2": {"on_each_member's_sign": {"agree": 2, "disagree": 0}, "on_each_pair's_order": {"agree": 1, "disagree": 0}, "mean_difference": 0.14, "mean_absolute_difference_as_percent_of_the_mean_size": 10.9, "mean_absolute_difference_in_changes_between_members_as_percent_of_their_mean_size": 100.0}, "optB88-vdW against rev-vdW-DF2": {"on_each_member's_sign": {"agree": 2, "disagree": 0}, "on_each_pair's_order": {"agree": 1, "disagree": 0}, "mean_difference": 0.03, "mean_absolute_difference_as_percent_of_the_mean_size": 2.3, "mean_absolute_difference_in_changes_between_members_as_percent_of_their_mean_size": 50.0}, "RPBE against rev-vdW-DF2": {"on_each_member's_sign": {"agree": 2, "disagree": 0}, "on_each_pair's_order": {"agree": 1, "disagree": 0}, "mean_difference": 0.21, "mean_absolute_difference_as_percent_of_the_mean_size": 16.4, "mean_absolute_difference_in_changes_between_members_as_percent_of_their_mean_size": 275.0}}}]}